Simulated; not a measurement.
{"material": "A free film of anatase (I4₁/amd) TiO2 with (110) faces, 12 layers of cations thick, at its crystal's own lattice, with 3 × (H2O taken up) on each face of the cell", "series": ["A free film of anatase (I4₁/amd) TiO2 with (110) faces, 12 layers of cations thick, at its crystal's own lattice, with both faces ended alike. What changes is the ending.", "A free film of anatase (I4₁/amd) TiO2 with (110) faces, 12 layers of cations thick, at its crystal's own lattice, with n × (H2O taken up) on each face of the cell. What changes is the number n."], "method": "Plane-wave PAW DFT in VASP 6.6.1, with static nuclei and a 600 eV cutoff, on a neutral periodic film of Ti12O30H12 with 14 Å of vacuum and a dipole correction. It was cut from the crystal's r²SCAN+rVV10 structure (indexed on a cell of 3.775, 3.775 and 9.530 Å at 90.0°, 90.0° and 90.0°), with a face of 5.338 × 5.462 Å at 60.7°. Energies are on a 3×3 k-mesh. Levels are on a 2×2 one with Γ, which can miss a band's edge, and so are HSE06's energies, as differences from r²SCAN+rVV10's. One-shot HSE06 is HSE06's energy and levels on r²SCAN+rVV10's orbitals, without self-consistency. There is no vibrational energy, substrate or electrode. The learned potential PET-MAD, with an electrostatic term of ours, relaxed 633 arrangements of a face on 1 cut of the crystal, with the inside held, and then 48 whole films. It also relaxed 2 starts made from the forms that like films take at another thickness or strain, in a smaller cell or in a like compound. With steps from PET-MAD, r²SCAN+rVV10 relaxed 3 structures, and this is the lowest that keeps the phase. The others ended +0.03 and +0.03 eV from it. No larger cell was searched, and no other phase unless this film or a like one fell into it. Every atom was free, with no symmetry. The other functionals' values are single points on that structure and on its crystal's. By our own marks, a film keeps its phase if at most a twentieth of its middle layers' bonds break, as few are new, and as vectors they lie within 0.35 Å of the crystal's on average. A bond that moves by over 1.2 Å counts as broken.", "known_errors": ["r²SCAN+rVV10's adsorption energies of water, with no vibrations, against 10 heats measured on oxides' powders: 39% off on average (our mark is 25%), and 10 are too large in size; the changes between them are 59% off (mark 50%), and 26 of 33 go the right way. This missed our marks.", "r²SCAN+rVV10's adsorption energies of water and ammonia, with no vibrations, against 6 from thermal desorption off single faces of TiO2 and MgO: 24% off on average (our mark is 25%), and 5 are too large in size; the changes between them are 40% off (mark 50%), and 6 of 6 go the right way. This met our marks.", "r²SCAN+rVV10's surface energies with water, against 7 measured on powders: 62% off on average (our mark is 25%), and 0 are too large in size; the changes between them are 92% off (mark 50%), and 13 of 17 go the right way. This missed our marks.", "The crystals' ionisation energies in HSE06, one-shot or self-consistent, against 9 from photoemission on oxides and GaN: 7% off on average (our mark is 10%), and 3 are too large in size; the changes between them are 71% off (mark 50%), and 24 of 27 go the right way. This missed our marks.", "A search with twice the effort, from another seed, found a lower form, by over 0.02 J/m², in 3 of 34 films with an ending or moved ions that keep their phase. The largest gain was 0.09 J/m², or 8% of their mean surface energy.", "The records give the forms so found, but a film with no such start may have missed as much.", "With hydrogen on the faces, the levels depend on which of several nearly tied arrangements is lowest. In 33 of our first 94 watered films with several forms, those within 0.1 eV of each other differed by over 0.5 eV in the vacuum's step, and by up to 1.9 eV, or 30% of an ionisation energy.", "In PBEsol, Quantum ESPRESSO's energies for each area differ from VASP's by 1.1% on average, in 82 of our bare films.", "On average over the 83 of our bare TiO2 films that had both, one-shot HSE06 differs from self-consistent HSE06 by 1.2% in the energy for each area, -0.04 eV (-0.4%) in the ionisation energy and +0.40 eV (+10.1%) in the gap.", "All these functionals put the anatase, brookite and α-PbO₂-type crystals under rutile, but calorimetry has the first two 27 and 7 meV per cation over it (Ranade et al., 2002), so comparisons of TiO2's phases are biased against rutile."], "doubts": ["Some of these results are doubtful; see the notes after them."], "thickness_at_the_crystal's_density_nm": 1.6, "r²SCAN+rVV10_phase": "Of the 36 bonds that its middle has as cut, it has broken 0, and it has made 0 new. As vectors they lie 0.02 Å from the crystal's. The coordination there is 6.0. So it keeps its phase.", "energies": {"about": "The film's energy over that of its crystal and the gases, for the area of its two faces, so it's their mean. The cell takes up 6 H2O, as free molecules at 0 K.", "surface_energy_J_per_m2": {"r²SCAN+rVV10": -0.769, "r²SCAN": -0.715, "PBEsol": -0.809, "LDA": -1.258, "one-shot HSE06": -0.537, "HSE06": -0.544}, "the_compound's_usual_phase": "rutile (P4₂/mnm)", "the_film's_energy_over_that_phase's_crystal_and_the_gases_meV_per_cation": {"r²SCAN+rVV10": -207.7, "r²SCAN": -231.7, "PBEsol": -277.4, "LDA": -368.8, "one-shot HSE06": -232.7, "HSE06": -235.6}, "its_own_crystal's_part_of_that_meV_per_cation": {"r²SCAN+rVV10": -4.3, "r²SCAN": -42.5, "PBEsol": -63.4, "LDA": -35.8, "one-shot HSE06": -90.5, "HSE06": -91.7}, "coverage": "11.79 × (H2O taken up) per nm²", "energy_of_the_change_from_the_bare_film_eV": {"for": "each (H2O taken up)", "r²SCAN+rVV10": -1.21, "r²SCAN": -1.081, "PBEsol": -1.059, "LDA": -1.418, "one-shot HSE06": -0.928, "HSE06": -0.938, "methods_agree_on_the_sign": "yes"}}, "r²SCAN+rVV10_stress": {"about": "The film's stress beyond its crystal's, as the mean of its two faces. It's positive where a face would shrink, and x is along the cell's first axis.", "surface_stress_N_per_m": {"xx": 0.22, "yy": 0.53, "xy": 0.82}}, "levels_eV": {"the_top's_vacuum_over_the_bottom's": {"r²SCAN+rVV10": 0.06, "r²SCAN": 0.05, "PBEsol": 0.05, "LDA": 0.06, "HSE06": 0.07}, "about_the_edges": "Against the vacuum beside each face. The film's own edges are its last filled and first empty levels, wherever in the film they lie. The crystal's edges are those of the bulk, placed by the mean potential at the middle layers' cations, so they leave out surface states and confinement.", "the_film's_own_edges": {"r²SCAN+rVV10": {"top": {"ionisation_energy": 6.18, "electron_affinity": 3.44}, "bottom": {"ionisation_energy": 6.12, "electron_affinity": 3.38}, "gap": 2.74}, "one-shot HSE06": {"top": {"ionisation_energy": 6.88, "electron_affinity": 2.61}, "bottom": {"ionisation_energy": 6.83, "electron_affinity": 2.56}, "gap": 4.27}, "HSE06": {"top": {"ionisation_energy": 6.96, "electron_affinity": 3.07}, "bottom": {"ionisation_energy": 6.89, "electron_affinity": 3.0}, "gap": 3.89}}, "the_crystal's_edges": {"r²SCAN+rVV10": {"top": {"ionisation_energy": 6.17, "electron_affinity": 3.64}, "bottom": {"ionisation_energy": 6.12, "electron_affinity": 3.59}, "gap": 2.53}, "one-shot HSE06": {"top": {"ionisation_energy": 6.88, "electron_affinity": 2.81}, "bottom": {"ionisation_energy": 6.82, "electron_affinity": 2.76}, "gap": 4.06}, "HSE06": {"top": {"ionisation_energy": 6.96, "electron_affinity": 3.28}, "bottom": {"ionisation_energy": 6.89, "electron_affinity": 3.22}, "gap": 3.68}}, "change_in_the_crystal's_ionisation_energy_from_the_bare_film_as_the_faces'_mean": {"r²SCAN+rVV10": -1.13, "one-shot HSE06": -1.14, "HSE06": -1.09, "methods_agree_on_the_sign": "yes"}}, "r²SCAN+rVV10_structure": {"about": "Coordinations are Hoppe's effective ones, with their weighted bond lengths. An anion's charge is Bader's, with its hydrogens'. A face's anions are those down to 1.2 Å under its outer layer of cations.", "space_group_within_0.05_A": "P1", "its_cut_leaves_two_like_faces": true, "the_crystal": {"coordination": 6.0, "bond_A": 1.945, "bader_charge_e": 2.36, "anions": ["4 O on 3 cations at 1.95 Å, -1.18 e"]}, "layers_of_cations_from_the_top": {"coordination": [5.4, 5.9, 6.0, 6.0, 6.0, 6.0, 6.0, 6.0, 6.0, 6.0, 5.9, 5.4], "bond_A": [1.931, 1.949, 1.944, 1.945, 1.945, 1.945, 1.945, 1.944, 1.946, 1.943, 1.952, 1.931], "bader_charge_e": [2.35, 2.34, 2.36, 2.36, 2.36, 2.36, 2.36, 2.36, 2.36, 2.36, 2.34, 2.35]}, "spacings_between_them_A": [1.317, 1.349, 1.328, 1.34, 1.327, 1.343, 1.323, 1.35, 1.312, 1.374, 1.276], "their_changes_from_the_crystal's_percent": [-1.3, 1.1, -0.5, 0.4, -0.6, 0.6, -0.9, 1.1, -1.7, 2.9, -4.4], "each_face's_anions_and_any_foreign_ones_inside": {"top": ["1 O on 2 cations at 1.86 Å, -1.11 e", "1 OH on 1 cation at 1.89 Å, -0.60 e", "1 OH on 2 cations at 2.06 Å, -0.64 e", "1 OH2 on 0 cations, +0.01 e", "1 OH2 on 1 cation at 2.11 Å, +0.03 e"], "bottom": ["1 O on 2 cations at 1.86 Å, -1.11 e", "1 OH on 1 cation at 1.94 Å, -0.62 e", "1 OH on 2 cations at 2.03 Å, -0.62 e", "1 OH2 on 0 cations, +0.01 e", "1 OH2 on 1 cation at 2.12 Å, +0.02 e"]}, "cell_A": [[5.338, 0.0, 0.0], [2.669, 4.765, 0.0], [0.0, 0.0, 35.4]], "fractional_positions": {"H": "0.8162 0.9766 0.8026; 0.3305 0.3384 0.7704; 0.6954 0.6649 0.7703; 0.7428 0.9884 0.7604; 0.5420 0.5201 0.7482; 0.5780 0.9836 0.7071; 0.9263 0.5068 0.2994; 0.0488 0.9916 0.2603; 0.3493 0.7961 0.2416; 0.7905 0.8255 0.2409; 0.6079 0.3250 0.2324; 0.4278 0.4744 0.1974", "O": "0.6684 0.9886 0.7859; 0.7312 0.5120 0.7528; 0.2493 0.4941 0.7526; 0.7840 0.9190 0.7117; 0.2212 0.0890 0.7091; 0.7832 0.4224 0.6751; 0.2135 0.5851 0.6749; 0.7056 0.0870 0.6366; 0.2872 0.9174 0.6353; 0.7116 0.5843 0.5990; 0.2914 0.4173 0.5987; 0.7938 0.9174 0.5610; 0.2115 0.0854 0.5604; 0.7917 0.4170 0.5233; 0.2093 0.5851 0.5233; 0.7105 0.0836 0.4854; 0.2928 0.9159 0.4853; 0.2912 0.4145 0.4482; 0.7090 0.5827 0.4478; 0.7930 0.9150 0.4100; 0.2132 0.0818 0.4098; 0.2155 0.5822 0.3735; 0.7959 0.4119 0.3722; 0.7129 0.0752 0.3346; 0.2816 0.9149 0.3330; 0.2838 0.4068 0.2988; 0.7169 0.5816 0.2978; 0.7377 0.9911 0.2559; 0.2390 0.9769 0.2553; 0.5405 0.4959 0.2170", "Ti": "0.0334 0.4766 0.7115; 0.0089 0.0084 0.6743; 0.5054 0.4991 0.6361; 0.5032 0.0027 0.5986; 0.0020 0.5006 0.5608; 0.0026 0.0016 0.5233; 0.5000 0.5001 0.4854; 0.5030 0.0004 0.4480; 0.9982 0.4996 0.4099; 0.0046 0.0007 0.3728; 0.4907 0.4983 0.3340; 0.4910 0.0222 0.2980"}}, "notes_on_the_results": {"doubts": ["Some of its molecules are on no cation, and can turn at little cost, so its levels and the vacuum's step are those of just one of many nearly tied arrangements."]}, "run_times": ["a crystal's r²SCAN+rVV10 relaxation in VASP, with steps from PET-MAD, 2 runs (6 atoms): 218 to 370 s each on 8 vCPUs (AMD EPYC, Intel Xeon).", "a search of the faces with the learned potential PET-MAD, 5 runs (36 to 54 atoms): 184 to 479 s each on 16 vCPUs (AMD EPYC, Intel Xeon).", "a film's r²SCAN+rVV10 relaxation in VASP, with steps from PET-MAD, 4 runs (36 to 54 atoms): 700 to 1,533 s each on 16 vCPUs (AMD EPYC, Intel Xeon).", "relaxations with the learned potential PET-MAD, 2 runs (54 atoms): 27 to 43 s each on 8 vCPUs (AMD EPYC, Intel Xeon).", "a film's single points in VASP, in r²SCAN+rVV10, r²SCAN, PBEsol and the LDA, with Bader's charges by critic2, 2 runs (36 to 54 atoms): 1,160 to 1,445 s each on 16 vCPUs (AMD EPYC).", "a film's one-shot HSE06 single point in VASP, after one in r²SCAN+rVV10, 2 runs (36 to 54 atoms): 557 to 741 s each on 16 vCPUs (AMD EPYC, Intel Xeon).", "a film's HSE06 single point in VASP, after one in r²SCAN+rVV10, 2 runs (36 to 54 atoms): 3,064 to 6,816 s each on 32 vCPUs (AMD EPYC, Intel Xeon).", "a crystal's single points in VASP, in r²SCAN+rVV10, r²SCAN, PBEsol and the LDA, with Bader's charges by critic2, 3 runs (6 atoms): 147 to 302 s each on 8 vCPUs (AMD EPYC).", "a crystal's one-shot HSE06 single point in VASP, after one in r²SCAN+rVV10, 3 runs (6 atoms): 56 to 351 s each on 8 vCPUs (AMD EPYC).", "a crystal's HSE06 single point in VASP, after one in r²SCAN+rVV10 (6 atoms): 639 s on 8 vCPUs (AMD EPYC).", "a crystal's HSE06 single point in VASP, after one in r²SCAN+rVV10 (6 atoms): 1,172 s on 16 vCPUs (AMD EPYC).", "a crystal's HSE06 single point in VASP, after one in r²SCAN+rVV10 (6 atoms): 2,179 s on 32 vCPUs (AMD EPYC).", "a molecule's r²SCAN+rVV10 relaxation in VASP, and its single points in the other functionals (3 atoms): 457 s on 16 vCPUs (AMD EPYC)."]}